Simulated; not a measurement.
{"formula": "SrAu2SnGe", "space_group": "P4/nmm", "property": "orbital make-up of the electronic states", "method": {"name": "r²SCAN, with Löwdin's projections of the states", "program": "our DFT code", "known_error": "In our tests on 61 crystals, our DFT code and VASP agreed within 0.05 eV on a centre and 1 point on a share nine times in ten, but another choice of orbitals often changes a share by 10 to 60% of itself, and typically moves a centre by 0.1 eV, or by 0.3 for an early metal's d and 0.7 for a metal's p."}, "notes": ["Our DFT code projects the states on free atoms' orbitals, made orthogonal by Löwdin's method, and our own script averages over energy, so counts and shares are approximate.", "A shell's centre is the mean energy of the middle 80% of its filled states, over all its element's atoms, and its marks are the means around their 10% and 90% points. Its count includes its share of the bonds, so a formally empty shell has one too.", "Energies are from the Fermi level, and states are counted down to −12 eV, or −17 for Sn 5s, Sn 5p, Ge 4s and Ge 4p. A shell may have gaps between its marks, so its centre is a mean and needn't be a level. Weight in a distant band can pull a mark far out, and the centre too.", "Densities of states are of both spins, and are converged to about 5%, except beside narrow peaks and in dips. Those at the Fermi level are averaged over about 0.1 eV, so beside a steep edge they take in its tail.", "The rest of the states lies in shells that aren't named, such as most elements' outer s, or in no orbital, as between the atoms. Most metals' empty p shells aren't projected on, so their neighbours' counts and shares take in part of that weight.", "The empty d shell of Sr is projected on for the shares, and not for the counts.", "The d shell of Sr is wide enough to take in part of the neighbours' states, so its weight at the Fermi level can be too high.", "These states are calculated without spin–orbit coupling, which would split Au 5d and Sn 5p."], "structure": {"origin_choice": 2, "cell": {"a": 4.569, "c": 11.101}, "sites": [["Sr", "2c", 0.25, 0.25, 0.2305], ["Au", "2a", 0.75, 0.25, 0], ["Au", "2c", 0.25, 0.25, 0.6528], ["Sn", "2b", 0.75, 0.25, 0.5], ["Ge", "2c", 0.25, 0.25, 0.8793]], "relaxed_in": "r²SCAN", "starting_structure": "a calculated one from the Open Quantum Materials Database"}, "values": {"filled_shells": {"Au 5d": {"electrons_per_atom": 9.7, "centre_eV": -5.03, "lower_mark_eV": -6.1, "upper_mark_eV": -3.5}, "Sn 5s": {"electrons_per_atom": 1.6, "centre_eV": -7.29, "lower_mark_eV": -10.2, "upper_mark_eV": -2.0}, "Sn 5p": {"electrons_per_atom": 2.9, "centre_eV": -3.3, "lower_mark_eV": -7.5, "upper_mark_eV": -0.6}, "Ge 4s": {"electrons_per_atom": 1.7, "centre_eV": -8.74, "lower_mark_eV": -10.4, "upper_mark_eV": -2.4}, "Ge 4p": {"electrons_per_atom": 3.4, "centre_eV": -3.18, "lower_mark_eV": -6.2, "upper_mark_eV": -0.5}}, "states_at_the_fermi_level_per_eV_per_atom": 0.34, "mean_states_per_eV_per_atom_in_ranges_from_the_fermi_level": {"−1.5 to 0 eV": 0.43, "−0.3 to 0 eV": 0.4, "0 to 0.3 eV": 0.34, "0 to 1.5 eV": 0.28}, "shares_at_the_fermi_level_percent": {"Ge 4p": 30, "Sn 5p": 21, "Sr 4d": 17, "Au 5d": 13, "Sn 5s": 6, "Ge 4s": 3, "the rest": 11}, "states_at_the_fermi_level_per_eV_per_atom_of_its_element": {"Sr 4d": 0.3, "Au 5d": 0.11, "Sn 5s": 0.095, "Sn 5p": 0.37, "Ge 4s": 0.043, "Ge 4p": 0.51}}, "ground_state": {"method": "r²SCAN", "program": "our DFT code", "energy_above_hull_meV_per_atom": 0, "magnetic_order": "none"}, "notes_on_the_results": {"notes": ["Within 1.5 eV of the Fermi level the density of states, per eV and atom and averaged over about 0.1 eV, is highest (0.49) at −1.00 eV. Within 1.5 eV of the Fermi level it is lowest (0.16) at +1.20 eV."]}, "run_times": {"this_property": ["Our DFT code, r²SCAN single point with density of states, 2 runs (10 atoms, 256 k-points, 1,350-point k-mesh for the density of states): 23 to 29 s each on 16 vCPUs (AMD EPYC).", "Of these, the runs added for the analysis of the shells (methods run: r²SCAN) used 6.1 vCPU-minutes.", "Of these, the runs added for the analysis of the Fermi level (methods run: r²SCAN) used 7.7 vCPU-minutes.", "A calculation may also rest on runs that weren't added for it."]}}